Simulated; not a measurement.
{"material": "amorphous SiO₂/largely crystalline HfO₂ with an oxide layer of 50% La and 50% Y", "family": "dipole layers between amorphous silica and largely crystalline hafnia", "design": {"dopant": "Y", "codopant": "La", "share": 50}, "added_cations_1e14_per_cm2": {"La": 3.63, "Y": 3.63}, "method": "Learned potentials made this structure. NEP89 quenched the two films, and PET-MAD relaxed them, and then, with every mass set to 25 u, melted the middle of the stack at 5000 K, held it at 3200 K for 4.5 ps, cooled it to 1400 K in 9 ps and then to 100 K, and relaxed it. r²SCAN at 500 eV (PAW, Γ point, dipole correction) then relaxed it for up to 12 steps, towards 0.12 eV/Å. Atoms tagged 0 stayed where the potentials put them, and those tagged 2 moved as one body. The undoped stacks' and crystalline oxides' values were calculated beforehand in the DFT code, with the same PAW files. A threshold shift is the vacuum step of a blank, which is the same stack with a layer of HfO₂, less this stack's.", "check_against_measurements": "This method missed its check: for six elements, differences between mean shifts were 0.32 V off, where 0.25 was allowed and predicting no change gives 0.44. That supports a large change's direction, and not its size. The other quantities are unchecked. Measured with Y alone, in other stacks: −0.14 V for 0.1 nm of its oxide, and −0.22 V for 0.7 nm (Zheng et al., IEEE Transactions on Electron Devices, 2022).", "limits": "There is no silicon channel, gate metal or fixed charge, and the layer was put at the interface by hand. The potentials have no explicit long-range electrostatics. PET-MAD's energies favour large dipoles more than r²SCAN's do, so it probably exaggerates differences between layers. The slab's free faces can set its gap. The melt's height is fixed by an assumed volume for each oxide, which the added thickness mostly repeats.", "note": "This is one small glass. Its step scatters from glass to glass by 0.6 to 1.2 V, depending on the layer, so only the mean of many is a prediction. A state's shares are as the DFT code divides it among the atoms, and another division would give other shares.", "zero_of_the_shifts": "The blank only adds HfO₂ to HfO₂, which should shift nothing, yet its vacuum step lies 0.26 ± 0.05 V from that of the stack with no layer, for an unknown cause. So the zero of these shifts is unsure by about that much, and those from the blank were mostly more negative than the measured ones.", "threshold_shift_of_all_cells_V": {"mean": -0.47, "standard_error": 0.073, "cells": 127, "mean_from_the_stack_with_no_layer": -0.209}, "r2SCAN": {"vacuum_step_hafnia_less_silica_eV": -0.491, "slab_gap_eV": 3.895, "highest_filled_state_shares": {"Si": 0.0, "O": 0.95, "Hf": 0.05, "La": 0.0, "Y": 0.0}, "lowest_empty_state_shares": {"Si": 0.06, "O": 0.53, "Hf": 0.15, "La": 0.22, "Y": 0.05}, "threshold_shift_V": -1.441, "largest_force_left_eV_per_angstrom": 0.086, "dopants": {"La": {"effective_coordination_number": 5.76, "oxygen_bond_angstrom": 2.462, "share_of_its_oxygens_on_Si": 0.58, "share_of_its_oxygens_on_Hf": 0.58}, "Y": {"effective_coordination_number": 5.09, "oxygen_bond_angstrom": 2.232, "share_of_its_oxygens_on_Si": 0.5, "share_of_its_oxygens_on_Hf": 0.55}}, "Si_O_Si_bridges": 38, "oxygens_on_one_Si": 19, "O_O_bonds": 0}, "structure_from_the_learned_potentials": {"cell_angstrom": [10.5, 10.5, 30.0], "elements": "Si O O O O Si Si O O O Si O Si O O Si Si O Si Si O O O O O O O Si O O Si O O O O O O O Si O Si Si O O Si O Si O O O O Si O O O O Si O O O Si O O Si O O Si O O Si Si Si O Hf Hf O O O O O O O O Hf O Hf O O O O O Hf O Hf O Hf O O O O O Hf Hf O O Hf Hf O O O O O Hf Hf O O O O Hf Hf O O O O Hf Hf O O O O Hf Hf O O Hf Hf O Hf Hf O O O Hf O La O O O Y La Y O La O O O O Y O Y O O La O", "tags": "00000101101101110010101010110010110000110110010101101101111000011010010022122212111111222121212112212111221211122211112212211211122222211221221111111111111111111111", "positions_angstrom": [[2.89, 8.423, 6.062], [7.888, 6.806, 6.411], [8.286, 2.009, 7.389], [9.665, 8.575, 5.914], [4.387, 8.602, 5.487], [4.21, 3.089, 13.84], [6.776, 9.222, 8.944], [4.069, 3.167, 10.175], [1.66, 2.61, 17.308], [8.072, 8.752, 8.08], [2.63, 8.059, 13.791], [9.492, 4.421, 10.936], [1.938, 3.24, 7.129], [7.376, 10.495, 9.776], [4.358, 4.538, 12.962], [8.777, 5.73, 10.215], [1.843, 8.073, 8.603], [3.144, 2.26, 6.65], [7.214, 8.664, 16.047], [1.388, 6.0, 6.604], [6.3, 2.091, 10.793], [4.971, 0.527, 5.897], [3.835, 9.141, 13.701], [1.742, 9.541, 5.705], [7.16, 5.726, 10.559], [8.966, 5.626, 8.599], [9.392, 7.062, 10.83], [9.194, 3.402, 12.185], [0.643, 9.047, 8.062], [0.4, 2.81, 6.825], [0.039, 1.378, 10.486], [2.182, 4.626, 6.366], [4.554, 6.105, 10.812], [0.029, 0.85, 15.938], [7.006, 9.18, 5.652], [5.868, 2.868, 6.341], [1.496, 6.551, 8.136], [10.315, 5.756, 6.307], [3.517, 5.548, 11.934], [6.174, 8.14, 9.979], [8.16, 8.385, 6.486], [7.42, 0.964, 11.081], [8.949, 1.918, 11.134], [10.125, 0.452, 6.434], [8.85, 5.644, 6.975], [1.358, 2.301, 10.839], [0.329, 9.528, 6.524], [2.039, 8.177, 10.161], [4.987, 1.571, 8.401], [8.475, 9.66, 15.727], [2.868, 6.73, 12.843], [9.874, 1.693, 7.406], [0.19, 0.037, 11.29], [6.127, 7.271, 12.452], [2.157, 7.042, 5.627], [7.446, 7.908, 17.431], [6.022, 6.823, 10.906], [2.335, 4.712, 11.194], [10.325, 2.935, 13.228], [5.635, 9.435, 7.817], [4.702, 1.822, 6.808], [6.578, 3.609, 8.703], [3.113, 8.473, 7.679], [9.053, 0.421, 16.528], [7.202, 0.145, 12.413], [1.97, 3.516, 8.714], [2.446, 3.398, 10.234], [10.328, 1.296, 8.891], [8.047, 4.34, 6.511], [5.475, 2.657, 9.52], [7.188, 3.207, 7.233], [5.518, 9.542, 6.204], [3.486, 2.151, 22.685], [10.486, 0.68, 24.078], [3.455, 9.76, 20.336], [6.982, 2.15, 22.69], [5.231, 4.638, 24.455], [5.237, 7.079, 24.506], [8.994, 9.056, 20.556], [5.238, 9.887, 24.451], [0.231, 1.63, 19.457], [3.948, 6.306, 19.806], [2.782, 5.367, 17.256], [4.146, 9.814, 17.004], [4.29, 7.871, 17.367], [3.133, 4.625, 20.413], [10.483, 4.678, 22.498], [10.48, 7.402, 22.693], [10.491, 9.93, 22.494], [9.942, 4.056, 18.007], [1.738, 9.885, 24.449], [9.138, 0.598, 20.152], [3.483, 4.679, 22.5], [6.588, 3.092, 16.548], [10.484, 2.153, 22.692], [7.183, 4.44, 20.257], [2.662, 0.306, 16.045], [3.484, 7.4, 22.696], [8.732, 4.638, 24.454], [5.098, 10.195, 18.709], [6.988, 7.398, 22.687], [5.357, 1.845, 19.325], [10.482, 3.866, 19.916], [5.215, 4.684, 16.603], [1.738, 1.826, 24.502], [3.487, 0.68, 24.076], [3.42, 3.43, 16.909], [8.73, 7.082, 24.513], [1.328, 5.486, 19.894], [6.575, 5.965, 19.015], [8.733, 3.054, 20.782], [3.49, 9.924, 22.495], [6.984, 5.932, 24.082], [8.732, 3.268, 22.98], [5.468, 3.415, 20.847], [2.454, 9.93, 18.453], [0.052, 7.354, 18.027], [9.014, 5.592, 19.974], [6.983, 0.682, 24.081], [8.734, 8.518, 22.978], [4.921, 1.917, 17.218], [1.732, 4.634, 24.454], [8.738, 9.891, 24.446], [5.026, 8.645, 20.889], [1.142, 0.778, 17.757], [1.733, 8.516, 22.978], [3.971, 3.652, 18.873], [7.082, 7.66, 14.798], [1.707, 3.261, 20.905], [5.232, 1.831, 24.508], [5.233, 3.27, 22.98], [5.237, 8.516, 22.979], [1.728, 7.077, 24.508], [6.984, 9.928, 22.497], [10.479, 5.93, 24.084], [4.733, 6.093, 18.053], [3.802, 1.182, 20.302], [1.735, 3.268, 22.978], [3.481, 5.93, 24.085], [10.494, 5.705, 15.83], [8.732, 1.831, 24.507], [6.985, 4.676, 22.499], [1.388, 6.654, 16.726], [9.494, 0.014, 18.066], [1.953, 0.732, 13.887], [7.898, 4.556, 15.988], [7.253, 0.785, 19.731], [8.146, 1.748, 16.362], [0.382, 8.432, 11.383], [6.815, 8.737, 19.635], [0.192, 7.335, 20.21], [1.324, 8.887, 13.289], [6.635, 5.377, 14.036], [3.789, 1.771, 13.036], [7.899, 3.909, 12.955], [5.889, 9.648, 15.84], [5.65, 3.048, 14.622], [5.987, 9.204, 13.483], [1.798, 8.643, 20.856], [8.754, 5.932, 17.673], [2.974, 3.294, 14.907], [6.866, 3.299, 18.575], [10.122, 3.449, 15.681], [2.327, 7.651, 15.32]]}, "structure_after_r2SCAN": {"cell_angstrom": [10.5, 10.5, 30.0], "elements": "Si O O O O Si Si O O O Si O Si O O Si Si O Si Si O O O O O O O Si O O Si O O O O O O O Si O Si Si O O Si O Si O O O O Si O O O O Si O O O Si O O Si O O Si O O Si Si Si O Hf Hf O O O O O O O O Hf O Hf O O O O O Hf O Hf O Hf O O O O O Hf Hf O O Hf Hf O O O O O Hf Hf O O O O Hf Hf O O O O Hf Hf O O O O Hf Hf O O Hf Hf O Hf Hf O O O Hf O La O O O Y La Y O La O O O O Y O Y O O La O", "tags": "00000101101101110010101010110010110000110110010101101101111000011010010022122212111111222121212112212111221211122211112212211211122222211221221111111111111111111111", "positions_angstrom": [[2.89, 8.423, 6.062], [7.888, 6.806, 6.411], [8.286, 2.009, 7.389], [9.665, 8.575, 5.914], [4.387, 8.602, 5.487], [4.244, 3.069, 13.617], [6.776, 9.222, 8.944], [4.097, 3.205, 10.144], [1.518, 2.678, 16.993], [8.072, 8.752, 8.08], [2.614, 8.105, 13.725], [9.488, 4.386, 10.888], [1.938, 3.24, 7.129], [7.364, 10.508, 9.754], [4.386, 4.571, 12.824], [8.753, 5.704, 10.213], [1.843, 8.073, 8.603], [3.144, 2.26, 6.65], [7.166, 8.722, 15.916], [1.388, 6.0, 6.604], [6.331, 2.11, 10.785], [4.971, 0.527, 5.897], [3.848, 9.136, 13.609], [1.742, 9.541, 5.705], [7.13, 5.673, 10.558], [8.966, 5.626, 8.599], [9.337, 7.03, 10.86], [9.322, 3.364, 12.153], [0.643, 9.047, 8.062], [0.4, 2.81, 6.825], [0.071, 1.37, 10.473], [2.182, 4.626, 6.366], [4.5, 6.147, 10.708], [-0.068, 0.915, 15.677], [7.006, 9.18, 5.652], [5.868, 2.868, 6.341], [1.496, 6.551, 8.136], [10.315, 5.756, 6.307], [3.492, 5.588, 11.863], [6.193, 8.118, 9.949], [8.16, 8.385, 6.486], [7.446, 0.976, 11.06], [8.975, 1.912, 11.106], [10.125, 0.452, 6.434], [8.85, 5.644, 6.975], [1.427, 2.245, 10.791], [0.329, 9.528, 6.524], [2.011, 8.179, 10.162], [4.987, 1.571, 8.401], [8.429, 9.676, 15.472], [2.835, 6.747, 12.792], [9.874, 1.693, 7.406], [0.206, 0.036, 11.284], [6.079, 7.25, 12.392], [2.157, 7.042, 5.627], [7.452, 8.048, 17.322], [5.99, 6.797, 10.855], [2.313, 4.713, 11.156], [10.534, 2.807, 13.047], [5.635, 9.435, 7.817], [4.702, 1.822, 6.808], [6.578, 3.609, 8.703], [3.113, 8.473, 7.679], [8.981, 0.452, 16.275], [7.255, 0.149, 12.383], [1.97, 3.516, 8.714], [2.475, 3.392, 10.221], [10.328, 1.296, 8.891], [8.047, 4.34, 6.511], [5.489, 2.659, 9.517], [7.188, 3.207, 7.233], [5.518, 9.542, 6.204], [3.346, 2.239, 22.458], [10.345, 0.769, 23.851], [3.316, 9.83, 20.123], [6.841, 2.238, 22.463], [5.09, 4.726, 24.228], [5.096, 7.167, 24.279], [8.88, 9.112, 20.328], [5.097, 9.976, 24.224], [0.128, 1.704, 19.204], [3.841, 6.287, 19.533], [2.709, 5.395, 17.002], [4.06, 9.904, 16.794], [4.335, 7.956, 17.182], [3.064, 4.609, 20.187], [10.342, 4.766, 22.271], [10.34, 7.49, 22.466], [10.35, 10.018, 22.267], [9.86, 4.163, 17.786], [1.598, 9.973, 24.222], [9.054, 0.633, 19.905], [3.343, 4.767, 22.273], [6.487, 3.083, 16.374], [10.343, 2.241, 22.465], [7.048, 4.493, 20.047], [2.574, 0.366, 15.803], [3.343, 7.488, 22.468], [8.591, 4.726, 24.227], [4.992, 10.286, 18.514], [6.848, 7.486, 22.46], [5.222, 1.875, 19.106], [10.37, 3.94, 19.699], [5.121, 4.69, 16.343], [1.597, 1.914, 24.275], [3.346, 0.768, 23.85], [3.305, 3.458, 16.665], [8.589, 7.17, 24.286], [1.237, 5.534, 19.667], [6.487, 5.99, 18.746], [8.601, 3.139, 20.556], [3.349, 10.012, 22.268], [6.844, 6.02, 23.855], [8.592, 3.356, 22.753], [5.289, 3.532, 20.621], [2.372, 10.024, 18.211], [-0.065, 7.371, 17.82], [8.89, 5.655, 19.771], [6.842, 0.771, 23.854], [8.593, 8.606, 22.751], [4.811, 1.919, 16.972], [1.591, 4.722, 24.227], [8.597, 9.979, 24.219], [4.855, 8.686, 20.668], [1.041, 0.851, 17.501], [1.593, 8.604, 22.751], [3.823, 3.592, 18.626], [6.988, 7.637, 14.738], [1.583, 3.317, 20.675], [5.091, 1.919, 24.281], [5.092, 3.358, 22.753], [5.096, 8.604, 22.752], [1.587, 7.165, 24.281], [6.844, 10.016, 22.27], [10.339, 6.018, 23.856], [4.638, 6.137, 17.793], [3.687, 1.249, 20.119], [1.594, 3.356, 22.751], [3.34, 6.018, 23.858], [10.433, 5.75, 15.52], [8.591, 1.919, 24.28], [6.844, 4.764, 22.272], [1.256, 6.653, 16.537], [9.413, 0.066, 17.815], [1.88, 0.876, 13.637], [7.782, 4.599, 15.88], [7.17, 0.828, 19.522], [8.038, 1.758, 16.137], [0.334, 8.421, 11.379], [6.682, 8.804, 19.465], [0.076, 7.358, 20.01], [1.319, 8.929, 13.212], [6.625, 5.383, 13.931], [3.823, 1.792, 12.755], [8.2, 3.894, 13.138], [5.865, 9.721, 15.692], [5.683, 3.028, 14.387], [5.962, 9.213, 13.381], [1.658, 8.72, 20.622], [8.615, 6.005, 17.514], [2.989, 3.238, 14.653], [6.721, 3.314, 18.385], [9.946, 3.509, 15.449], [2.302, 7.719, 15.256]]}, "run_times": ["melt and quench of 2 cells with the learned potential PET-MAD, 64 runs (164 atoms): 2,555 to 6,030 s each on 4 vCPUs (AMD EPYC, Intel Xeon).", "r²SCAN relaxation, 128 runs (164 atoms): 91 to 1,056 s each on 16 vCPUs (AMD EPYC, Intel Xeon).", "HSE06 single point, 4 runs (164 atoms): 394 to 1,043 s each on 16 vCPUs (AMD EPYC, Intel Xeon)."]}